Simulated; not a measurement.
{"step": "AlH2(iPr-amd)* → AlH2* + iPr-amd*", "abbreviations": {"iPr-amd": "N,N'-diisopropylacetamidinate, C8H17N2"}, "face": "θ-CuAl₂(001)", "about": "Part of a network of reactions for the thermal atomic layer deposition of CuAl2 on itself. The slab was cut from the crystal at rev-vdW-DF2's lattice (a = 6.044, c = 4.870 Å), and is 7.1 Å thick, with its lowest 55% of atoms held and Al outermost. In rev-vdW-DF2 it had the lowest surface energy of 29 endings of 9 low-index faces that aren't polar, each in its smallest cell, at chemical potentials midway between those of the film's equilibria with its two neighbouring solids. In rev-vdW-DF2's tests of this slab with Cl, CO and an adatom, a finer k-mesh than the energies' moved an energy of adsorption by up to 0.07 eV (5.8%), a wider cell (where the site was the same) by 0.02 eV (1.8%), and more held layers by 0.10 eV (8.0%), where the percentages are of those energies' mean size. The film is taken to be this form of the crystal, though it may grow in another, or be amorphous.", "method": "Plane-wave PAW DFT in our DFT code. rev-vdW-DF2 made the structures and vibrations, from starts that learned potentials proposed, and r²SCAN+rVV10, optB88-vdW and RPBE are single points on those structures. optB88-vdW is close kin to rev-vdW-DF2, so their agreement shows little, and RPBE has no dispersion, so it binds large fragments too weakly. A star marks what is adsorbed. Each fragment is alone in its cell on a clean face, where a film that grows is crowded and rough. Energies are electronic, with no zero-point energy unless they say so. The slab is Al80Cu30, with its lowest 60 atoms held, in a cell of 1.83 nm² by 25 Å, with a dipole correction. Its k-mesh is 2×2 shifted for structures and 3×3 for energies, which are extrapolated from a Gaussian smearing of 0.2 eV. Each energy had a search for lower electronic states. rev-vdW-DF2's also tested for a magnet, and the other methods have spin only where it found one. Wavenumbers are with the slab held still, so by the reduced mass the stretch of a bond to one of its atoms is too low, by up to about half where that atom is much the lighter. Reactants and products are each at their lowest found, and apart, from runs that aren't among those timed here. Free molecules and solids were relaxed in rev-vdW-DF2 too, in cells and meshes of their own, and each method has one cutoff for them and the slab. Atoms count as bonded within 1.22 times the sum of their covalent radii plus 0.1 Å, and hollows of different stacking aren't told apart.", "search": "The learned potential PET-MAD began 32 scans, and refined the lowest, which it also tried at 24 other places. Another learned potential climbed from 32 copies of the lowest tops. DFT tried 1 of the lowest paths, and a lower one may exist. Moves between sites and conformers are taken to be faster than the step. One calculator jumped between all these structures, which is the likely cause of any warning on its trajectory's energy.", "known_errors": ["Against 15 barriers of small molecules on Ru, Rh, Ir and NiAl, derived from measurements (three are those of functionals that match molecular beams, one of them RPBE), the mean absolute error was 0.41 eV (46% of the mean size) in rev-vdW-DF2, 0.50 (55%) in r²SCAN+rVV10, 0.35 (39%) in optB88-vdW and 0.16 (18%) in RPBE. On average rev-vdW-DF2 put the 7 from the gas 0.56 eV (77%) too low, the 5 splittings on the surface 0.29 eV (31%) too low and the 3 recombinations 0.28 eV (22%) too high. In rev-vdW-DF2, 29 differences between them of over 0.2 eV (0.87 on average) were 58% off, and 86% had the right sign. So rev-vdW-DF2 missed our pass mark (0.2 eV and 25%, with differences under 50% off and 85% right in sign). RPBE met it. Trends between faces are barely tested. No measured case had a halogen, a precursor or a large ligand, or was on Mo or a silicide.", "In all 26 whole reactions that were checked against tabulated enthalpies (of metal halides, carbonyls and RuO₄), all four methods put the way from the gaseous precursor to the film too far uphill, by a mean 1.6 to 1.9 eV a molecule (47% to 57% of the mean size). Their spread doesn't show this error, and how it's shared among the steps is unknown.", "A random 162 steps were searched again on PET-MAD alone, about three times as hard and from another seed. In rev-vdW-DF2 its top was over 0.1 eV lower (about 14% of a typical barrier) in 24, and that much higher in 11. Only 10 of the lower ones were converged saddles that lead to the products, and those were at most 0.5 eV lower.", "As a test of the program alone, VASP made r²SCAN+rVV10 single points on the same structures for 1099 steps of smaller fragments without spin. Its barriers differed from our DFT code's by a mean 0.004 eV (0.6% of their mean size), and by at most 0.03."], "outcome": "The top is a saddle that was converged on DFT's forces, with a negative curvature along its mode. DFT relaxations from its two sides gave the structures before and after it. Those could stop at 0.05 eV/Å, so either may be a shelf and no true minimum. It's the highest point of a path of several stages, not all of which DFT followed.", "top_above_the_reactants_eV": {"rev-vdW-DF2": 0.82, "r²SCAN+rVV10": 1.07, "optB88-vdW": 0.8, "RPBE": 0.53, "range": "0.54 eV, 67% of their mean size (0.27 eV without RPBE)"}, "top_above_the_free_molecule_eV": {"rev-vdW-DF2": -1.03, "r²SCAN+rVV10": -1.14, "optB88-vdW": -1.1, "RPBE": 0.63, "range": "1.77 eV, 182% of their mean size (0.11 eV without RPBE)", "signs": "differ, but only by RPBE's"}, "reaction_energy_eV": {"rev-vdW-DF2": 0.08, "r²SCAN+rVV10": 0.35, "optB88-vdW": 0.06, "RPBE": -0.46, "range": "0.81 eV, 341% of their mean size (0.29 eV without RPBE)", "signs": "differ, but only by RPBE's"}, "rates": {"about": "By transition-state theory, at kT/h over the highest in free energy of the top and the two sides, with no tunnelling, diffusion or count of equivalent paths. Where two fragments meet, a constant is per site, and is to be multiplied by both coverages. The adsorbate's atoms vibrate harmonically on a rigid slab, with imaginary modes and those under 50 cm⁻¹ raised to that, which understates the entropy of what is loosely bound.", "°C": [200, 300, 400], "forward": {"rev-vdW-DF2_zero_point_change_to_the_top_eV": 0.02, "rev-vdW-DF2_prefactor_over_the_top_at_300_°C_per_s": "9.0e+13", "log10_rate_constant_per_s": {"rev-vdW-DF2": [4.9, 6.5, 7.7], "r²SCAN+rVV10": [2.3, 4.4, 5.9], "optB88-vdW": [5.1, 6.7, 7.9], "RPBE": [8.0, 9.1, 9.9], "range": [5.7, 4.7, 4.0], "range_without_RPBE": [2.8, 2.3, 2.0]}}, "backward": {"rev-vdW-DF2_zero_point_change_to_the_top_eV": 0.01, "rev-vdW-DF2_prefactor_over_the_top_at_300_°C_per_s": "2.2e+12", "log10_rate_constant_per_s": {"rev-vdW-DF2": [4.4, 5.8, 6.8], "r²SCAN+rVV10": [4.5, 5.9, 6.9], "optB88-vdW": [4.3, 5.7, 6.7], "RPBE": [1.7, 3.6, 4.9], "range": [2.8, 2.3, 2.0], "range_without_RPBE": [0.2, 0.2, 0.2]}}, "from_the_gas": {"about": "Of an ideal gas that is trapped at every collision, and then either leaves or takes this step, on 15 sites a nm².", "collisions_per_site_and_s_at_10_Pa": [6200.0, 5600.0, 5200.0], "log10_chance_per_collision": {"rev-vdW-DF2": [0.0, 0.0, -0.3], "r²SCAN+rVV10": [0.0, 0.0, -0.1], "optB88-vdW": [0.0, 0.0, -0.1], "RPBE": [-14.7, -13.3, -12.4], "range": [14.7, 13.3, 12.3], "range_without_RPBE": [0.0, 0.0, 0.2]}}}, "in_rev-vdW-DF2": {"apart": {"AlH2(iPr-amd)*": "Al to 4 Al and 1 Cu; C to 1 Al; N to 1 Al (×2); H to 1 Al (×2)", "AlH2*": "Al to 4 Al and 1 Cu; H to 1 Al (×2)", "iPr-amd*": "N to 1 Al (×2)"}, "along_the_path": {"before": {"eV_against_the_top_on_the_structures_mesh": -0.49, "parting_Al1–N18_Å": 1.9, "bonded": "Al to 4 Al and 1 Cu; N to 1 Al; H to 1 Al (×2)"}, "top": {"eV_against_the_top_on_the_structures_mesh": 0.0, "parting_Al1–N18_Å": 2.6, "bonded": "Al to 4 Al and 1 Cu; N to 1 Al (×2); H to 1 Al"}, "after": {"eV_against_the_top_on_the_structures_mesh": -0.02, "parting_Al1–N18_Å": 3.03, "bonded": "Al to 3 Al and 1 Cu; N to 1 Al (×2); H to 1 Al"}}, "at_the_top": {"bonds_to_the_slab_Å": {"Al1–Cu(s)": [2.56], "Al1–Al(s)": [2.62, 2.71, 3.09, 3.13], "N7–Al(s)": [1.99], "N18–Al(s)": [2.06], "H30–Al(s)": [1.77]}, "own_bonds_Å": {"C2–C6": 1.51, "C6–N7": 1.33, "N7–C8": 1.5, "C8–C10": 1.53, "C8–C14": 1.53, "C6–N18": 1.38, "N18–C19": 1.5, "C19–C21": 1.53, "C19–C25": 1.52, "Al1–H29": 1.6, "Al1–H30": 1.71}, "bader_charge_e": "not given, as its basins were doubtful", "work_function_eV": {"clean": 4.06, "with_it": 3.34}, "d_band_centre_of_the_bonded_atoms_when_clean_eV": -3.83, "largest_move_of_a_slab_atom_Å": 0.52, "wavenumbers_cm-1": "63i 46 56 72 89 100 117 144 150 154 173 181 195 207 219 240 244 260 297 331 343 385 414 424 438 480 496 500 536 578 618 672 769 808 864 898 901 905 931 932 992 1001 1008 1090 1112 1117 1124 1153 1168 1190 1277 1287 1297 1340 1347 1349 1354 1361 1362 1372 1385 1416 1419 1423 1429 1430 1437 1444 1446 1454 1467 1498 1796 2789 2911 2920 2933 2943 2953 2976 2982 2996 3008 3009 3012 3014 3024 3025 3027 3160", "structure_Å": "Al1 0.00 0.00 1.69; C2 1.90 -2.11 4.49; H3 1.79 -3.15 4.84; H4 1.15 -1.49 5.00; H5 2.88 -1.76 4.81; C6 1.72 -1.99 3.00; N7 2.65 -1.38 2.27; C8 3.94 -0.88 2.84; H9 4.46 -0.50 1.94; C10 3.81 0.35 3.74; H11 3.18 1.11 3.24; H12 4.81 0.79 3.89; H13 3.37 0.15 4.73; C14 4.87 -1.98 3.37; H15 5.90 -1.59 3.39; H16 4.63 -2.33 4.39; H17 4.85 -2.85 2.69; N18 0.55 -2.43 2.43; C19 -0.34 -3.20 3.38; H20 -0.22 -2.76 4.38; C21 0.09 -4.67 3.43; H22 -0.45 -5.20 4.24; H23 1.17 -4.79 3.60; H24 -0.17 -5.17 2.48; C25 -1.83 -3.10 3.09; H26 -2.38 -3.52 3.95; H27 -2.12 -3.69 2.21; H28 -2.16 -2.06 2.95; H29 0.42 0.38 3.19; H30 -1.70 -0.20 1.73; Cu(s) 0.40 -0.58 -0.77; Al(s) 2.65 -0.85 0.35; Al(s) 0.44 -2.83 0.42; Al(s) 0.30 1.94 -0.04; Al(s) -2.06 -0.68 0.06"}}, "notes": ["Whatever has over nine atoms other than H is in a wider cell than the rest. Each energy is taken against its own cell's clean slab.", "In RPBE the reactant lies above the free molecule at this structure, so that method's rates here mean little.", "No barrier was sought between the gas and its adsorbed state."], "run_times": ["a search for a fragment's poses with the learned potential PET-MAD (140 atoms): 1,226 s on 16 vCPUs (AMD EPYC).", "a search for a step's saddles with the learned potential PET-MAD (140 atoms): 5,120 s on 16 vCPUs (Intel Xeon).", "rev-vdW-DF2 search for a saddle and its ends in our DFT code, with the learned potential PET-MAD choosing the steps, 2 runs (140 atoms): 509 to 2,061 s each on 16 vCPUs (AMD EPYC, Intel Xeon).", "rev-vdW-DF2 relaxation of a slab in our DFT code (110 atoms): 31 s on 16 vCPUs (AMD EPYC).", "rev-vdW-DF2 single point on a slab in our DFT code, with a search for lower electronic states, 3 runs (110 to 140 atoms): 31 to 241 s each on 16 vCPUs (AMD EPYC).", "r²SCAN+rVV10 single point on a slab in our DFT code, with a search for lower electronic states, 2 runs (110 to 140 atoms): 165 to 288 s each on 16 vCPUs (AMD EPYC, Intel Xeon).", "optB88-vdW single point on a slab in our DFT code, with a search for lower electronic states, 2 runs (110 to 140 atoms): 66 to 109 s each on 16 vCPUs (AMD EPYC, Intel Xeon).", "RPBE single point on a slab in our DFT code, with a search for lower electronic states, 2 runs (110 to 140 atoms): 41 to 55 s each on 16 vCPUs (AMD EPYC).", "searches for saddles and their ends with a learned potential, and not DFT (140 atoms): 31 s on one shared H100.", "rev-vdW-DF2 force constants of an adsorbate by finite differences in our DFT code, 5 runs (140 atoms): 752 to 1,772 s each on 16 vCPUs (AMD EPYC, Intel Xeon)."]}